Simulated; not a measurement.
{"defect": "a dangling bond on Si, backed by three C", "passivant": "OH", "place": "0.8 Å into the 4H-SiC from interface 1, the Si face, (0001), of 4H-SiC under SiO₂", "stack": "SiO₂ on the polar faces of 4H-SiC (model 2)", "series": ["one dangling bond's passivants (at H183, a dangling bond on Si, backed by three C) in a stack of SiO₂ on the polar faces of 4H-SiC (model 2), by the passivant"], "model": "The clean cell has 280 atoms and is 11.1 × 11.1 Å in the plane. It repeats 15 Å of 4H-SiC and 11 Å of amorphous SiO₂, with no vacuum. In the plane the 4H-SiC has r²SCAN's lattice constant (a = 3.078 Å). The film is one small, fully bonded network of about 2.3 g/cm³, which stands in for the glass. Interface 1 has 11 Si–O bonds to the film, with one C adatom on three Si. Interface 2 has six C–Si and three C–O bonds to the film. The cell is one of 48 networks that were annealed by switching bonds under a model of springs, with eight H atoms on chosen sorts of site. The learned potential PET-MAD relaxed the lowest, and r²SCAN chose among eight for a low energy, a clean gap, a small field in the channel and a usual density. The cell was aged until 47 anneals and pushes with PET-MAD proposed nothing that r²SCAN put 0.01 eV lower. r²SCAN then relaxed its atoms and its period. A real interface has many local structures, and this is only one. The disorder of so small a cell leaves a built-in field of about 0.6 V/nm in the film, in HSE06, which shifts its levels with depth.", "method": "Plane-wave PAW DFT in our DFT code, with waves that fade out about a cutoff of 510 eV and end at 561, the one k-point (¼, ¼, ¼) and 0.01 eV of Gaussian smearing. The meta-GGA r²SCAN and the screened hybrid HSE06 each relaxed all the atoms, at a fixed lattice. The learned potential PET-MAD, which knows no charge, relaxed 12 starts of the bare defect and 50 with the passivant, and proposed their forms. Rough neutral single points, and then the relaxed states' orbitals, suggested which charges could be stable with the Fermi level between about -1.6 and 4.7 eV on HSE06's scale below. No charge past ±4 was tried, nor past ±2 in a cell that differs from the clean one only by an O atom or an added H. r²SCAN relaxed the likeliest forms, and any that were built by rule, with the charge +1, 0 or −1 when bare and 0 with the passivant. In each charge that the passivated one held, it also relaxed any new form among the lowest two that another learned potential found from those forms and 32 or more distortions. For the passivated defect that search had two rounds, whose starts and forms are counted together, repeats included. The second had more and other distortions, and handed up to twice as many forms to r²SCAN. HSE06 relaxed the lowest of them, and further starts. Each charge's lowest state was then solved again with a free spin and a search for lower electronic states. A charge counts only if it stays at the defect, and its periodic images are removed by this study's own solution of Komsa and Pasquarello's model for layered dielectrics. The single points are only of the charges that HSE06 holds. So small a cell can't show a shallow level. A layer's band edges are calculated apart, in the same functional on a k-mesh, and lined up by the potential at its inner atoms. They are the bulk material's, and lack a thin layer's confinement, though a monolayer's are those of the lone sheet. A crystal's have r²SCAN's shift from spin–orbit coupling, which nothing else has, and a glass's lie in the tails of its bands. No energy has vibrations or temperature.", "known_errors": "Against 10 measured activation energies of H₂'s reaction with dangling bonds and of the H's loss, with zero-point terms, HSE06 was 0.35 eV off on average (16% of their size). That missed our marks, but beat predicting no change between like cases. The others' mean misses were: HISS 0.36 eV (17%), r²SCAN 0.39 eV (18%). At the Si and Ge of a channel, its barriers counted from H₂ in the gas were on average 0.33 eV too low (21%), and its energies to free an H atom 0.48 eV too high (18%). Some of the measured barriers count from H₂ dissolved in the oxide, which could move that first error by 0.1 eV (6%) either way. Those are all in Si, SiGe, SiC or SiO₂, and no other material's, passivant's or step's energy was checked. r²SCAN's anharmonic X–H stretches were on average 2.6% from 12 measured ones, some of them on free surfaces. That failed our check, as it did no better between like cases than predicting no change. Against 10 measured levels of dangling bonds at Si and SiC under SiO₂, HSE06 was 0.58 eV off on average (28% of the gap). That failed our check, as it did no better between like cases than predicting no change. On Si its +1/0 levels were on average 0.31 eV too low (28%), and its 0/−1 levels 0.13 eV too high (12%). On SiC those of a C adatom over a second-layer C, which may not be the measured centre, were 2.01 eV too high (62%). On the hollow site, which was tried afterwards, its +1/0 level was 0.43 eV too low (13%), and its 0/−1 level 0.92 eV too high (28%). Against 46 measured levels of main-group defects in bulk crystals, placed in the middle of such stacks' channels, HSE06 gave a value for 43, and was 0.13 eV off on average (7% of the gap). That missed our marks, but beat predicting no change between like cases. Against 24 measured levels of transition metals placed likewise, HSE06 was 0.18 eV off on average (13% of the gap). That passed our check. Against 9 measured levels in insulators, which are less surely assigned, HSE06 gave a value for 7, and was 0.54 eV off on average (8% of the insulator's calculated gap), mostly too low. That missed our marks, but beat predicting no change between like cases. Against 36 measured valence offsets at insulators, HSE06 was 0.73 eV off on average (36% of their size), mostly too low. That missed our marks, but beat predicting no change between like cases. HSE06's isotropic hyperfine couplings were a median of 22% from 9 measured ones. That missed our marks, but beat predicting no change between like cases. This stack's HSE06 barrier for holes from 4H-SiC into amorphous SiO₂, at its (0001) face, is 0.59 eV (21%) under the median of 4 laboratories' measurements, which span 1.1 eV. This stack's HSE06 barrier for electrons from the valence edge of 4H-SiC into amorphous SiO₂, at its (0001) face, is 0.77 eV (13%) under one laboratory's measurement. A 4×4 k-mesh moved r²SCAN's formation energies of seven defects by up to 0.03 eV (about 1%) in a stack on Si that is 12 Å wide, and a Si vacancy's by 0.18 eV (about 5%) in one of 11 Å. The search for forms had one round unless the method says two, and it can miss a lower one, above all in a glass. After one round, a harder search put some charge over 0.1 eV lower in r²SCAN in 18 of 70 random defects, by 0.55 eV on average (19% of those formation energies) and up to 1.3. After two, a third round did so in 8 of 50 others, by 0.47 eV on average (23% of those formation energies) and up to 1.0. A state with fewer than two unpaired electrons had our DFT code's light search for lower electronic states, and its standard one lowered none of 180 such states. In 139 defects, VASP's r²SCAN levels on the same structures differed by 0.02 eV on average (0.8% of the first layer's HSE06 gap). In 73 cases drawn at random, a wider search from another seed found a passivated form over 0.1 eV lower in r²SCAN for 21, by up to 3.44 eV (74% of its binding energy). In 69 cases, VASP's r²SCAN binding energy on the same structures differed by 0.03 eV on average (0.5%).", "notes": ["The stack was built round an H atom at this site, so a larger passivant may have less room than one that was there as the insulator grew.", "In each charge the search preferred forms in which the passivant stays as a cap on that atom. One with other bonds can be lower.", "With the passivant: No other charge was run, as no form had an orbital at the defect that could take one in that range. This cell can't show a shallow level.", "With the passivant: The defect may have further levels in its own layer's wider gap, since a charge whose orbital lies in the bands of 4H-SiC can't be kept on it here.", "With the passivant: In charge 0 it lies 0.5 Å into the amorphous SiO₂ from interface 1, the Si face, (0001), of 4H-SiC under SiO₂."], "conventions": "Edges, levels and orbitals count from each functional's own valence edge of 4H-SiC, where that layer comes nearest to the bare defect. A built-in field makes that edge vary with depth, which moves any energy that changes the charge. A binding energy is what it takes to remove the passivant, and a reaction energy is negative where passivation gives energy off. An energy at an edge or at mid-gap has the Fermi level there in 4H-SiC, and each defect in its lowest held charge. Atoms keep their numbers in the clean stack, added ones follow those, and z runs across the layers. Each near atom is at its periodic image nearest the defect, so a bond may cross the cell's edge. An IAO charge is an atom's charge in our DFT code's intrinsic atomic orbitals.", "band_edges_eV": {"HSE06": {"4H-SiC": {"valence": 0.0, "conduction": 3.13}, "amorphous SiO₂": {"valence": -2.23, "conduction": 5.24}}, "HISS": {"4H-SiC": {"valence": 0.0, "conduction": 3.67}, "amorphous SiO₂": {"valence": -2.59, "conduction": 5.95}}, "TASK": {"4H-SiC": {"valence": 0.0, "conduction": 2.96}, "amorphous SiO₂": {"valence": -2.02, "conduction": 6.48}}, "r²SCAN": {"4H-SiC": {"valence": 0.0, "conduction": 2.6}, "amorphous SiO₂": {"valence": -1.82, "conduction": 4.54}}, "G₀W₀ from HSE06, in the bulk crystal, on HSE06's scale, with no like correction to the defect's levels": {"known_error": "G₀W₀'s edges aren't shown to be better than the hybrids'. It has no vertex terms or vibrations, its gap of Si is 1.41 eV, or 26% over the 1.12 measured at room temperature, and a start from r²SCAN made seven crystals' gaps 6 to 15% narrower.", "4H-SiC": {"valence": -0.68, "conduction": 3.01}}}, "binding_energy_eV": {"against a free OH radical": {"with both in charge 0": {"HSE06": 4.74, "HISS": 4.89, "r²SCAN": 4.88}, "at the valence edge": {"HSE06": 2.97, "HISS": 2.82, "r²SCAN": 3.61}, "at mid-gap": {"HSE06": 4.53, "HISS": 4.66, "r²SCAN": 4.88}, "at the conduction edge": {"HSE06": 4.53, "HISS": 4.65, "r²SCAN": 4.79}}}, "reaction_energy_at_mid-gap_eV": {"exchanging atoms with O₂ molecules and H₂ molecules": {"HSE06": -4.14, "HISS": -4.43, "r²SCAN": -4.43}, "from H₂O, giving off 1/2 H₂": {"HSE06": -1.53, "HISS": -1.67, "r²SCAN": -1.94}}, "effect on the gap of 4H-SiC": {"bare, it has a deep level in the gap; with the passivant, it is neutral across the gap": ["HSE06", "HISS", "r²SCAN"]}, "lowest_held_charges_as_the_Fermi_level_rises_through_that_gap": {"bare": {"HSE06": ["+1", "0", "−1"], "HISS": ["+1", "0", "−1"], "TASK": ["+1", "0", "−1"], "r²SCAN": ["+1", "0", "−1"]}, "passivated": {"HSE06": ["0"], "HISS": ["0"], "r²SCAN": ["0"]}}, "charge_transition_levels_eV": {"bare": {"+1/0": {"HSE06": 1.77, "HISS": 2.07, "TASK": 1.48, "r²SCAN": 1.27}, "0/−1": {"HSE06": 2.93, "HISS": 3.43, "TASK": 2.77, "r²SCAN": 2.52}}, "passivated": "No deep level was found."}, "agreement_of_the_functionals": {"spread_of_the_binding_energy_at_mid-gap": "0.35 eV, or 8% of HSE06's binding energy", "all_give_the_reaction_with_the_elements_one_sign": true, "all_give_one_effect_on_the_gap": true}, "bare_at_mid-gap_in_HSE06": [{"charge": "+1", "net_spin_moment_mu_B": 0, "atoms": [{"atom": "Si166", "bonds_angstrom": {"C157": 1.809, "C152": 1.811, "C151": 1.812}, "bond_angles_degrees": [118.0, 119.2, 120.4], "iao_charge": 1.21, "iao_charge_in_the_clean_stack": 0.91}], "largest_move_of_a_host_atom_angstrom": {"within 5 Å": 0.39, "beyond": 0.12}, "localised_orbitals": [{"eV": 2.61, "spin": "both", "filling": 0.0, "share_on_the_near_atoms": 0.69, "largest_shares": {"Si166": 0.36}}], "included_correction_for_periodic_images_eV": 0.1}], "passivated_in_HSE06": [{"charge": "0", "net_spin_moment_mu_B": 0, "atoms": [{"atom": "O281", "bonds_angstrom": {"H282": 0.961, "Si166": 1.61}, "bond_angles_degrees": [130.1], "iao_charge": -0.83}, {"atom": "H282", "bonds_angstrom": {"O281": 0.961}, "iao_charge": 0.38}, {"atom": "Si166", "bonds_angstrom": {"O281": 1.61, "C151": 1.867, "C157": 1.878, "C152": 1.892}, "bond_angles_degrees": [94.4, 108.2, 112.1, 113.2, 113.6, 114.9], "iao_charge": 1.28, "iao_charge_in_the_clean_stack": 0.91}], "new_bonds_angstrom": {"Si166–O281": 1.61, "O281–H282": 0.96}, "largest_move_of_a_host_atom_angstrom": {"within 5 Å": 0.12, "beyond": 0.08}, "included_correction_for_periodic_images_eV": 0.0, "near_atoms_angstrom": {"O281": [-0.23, 0.21, 0.27], "H282": [0.19, -0.2, 1.03], "Si166": [0.04, -0.01, -1.3], "C151": [-1.25, 1.22, -1.84], "O239": [1.56, -0.2, 2.0], "C157": [-0.34, -1.77, -1.85], "C152": [1.79, 0.43, -1.87], "O233": [1.24, -2.52, 0.46], "O252": [-1.34, -0.97, 2.34], "O234": [2.18, 1.99, 0.4], "O256": [-2.96, 0.25, 0.44], "Si190": [2.25, -1.54, 1.32], "Si201": [-2.57, -1.09, 1.3], "Si208": [2.16, 1.35, 1.87], "Si174": [-2.94, 0.61, -1.19], "Si171": [1.02, -2.9, -1.18], "Si169": [2.21, 2.14, -1.22], "Si136": [-1.23, 1.21, -3.74], "Si142": [-0.34, -1.77, -3.75], "Si137": [1.79, 0.45, -3.76], "C121": [0.07, -0.03, -4.37]}}], "hydrogen's_vibrations_in_r²SCAN": {"charge": "0", "stretches_with_only_that_bond's_atoms_moving_per_cm": [{"bond": "O281–H282", "length_angstrom": 0.963, "with_H": {"harmonic": 3681, "anharmonic_fundamental": 3448}, "with_D": {"harmonic": 2680, "anharmonic_fundamental": 2556}}]}, "higher_forms_with_the_passivant": {"charge 0": {"r²SCAN": [{"eV_higher": 0.05, "net_spin_moment_mu_B": 0, "new_bonds_angstrom": {"Si166–O281": 1.62, "O281–H282": 0.96}}]}}, "run_times": ["r²SCAN relaxation in our DFT code, 4 runs (279 to 280 atoms): 42 to 135 s each on 16 vCPUs (AMD EPYC).", "search of the defect's forms with the learned potential PET-MAD, 3 runs (279 to 281 atoms): 388 to 525 s each on 16 vCPUs (AMD EPYC).", "r²SCAN single point with a search for lower states in our DFT code, 4 runs (279 to 280 atoms): 83 to 124 s each on 16 vCPUs (AMD EPYC).", "r²SCAN rough single points on the proposed forms in our DFT code, 3 runs (279 to 281 atoms): 41 to 94 s each on 16 vCPUs (AMD EPYC, Intel Xeon).", "HSE06 relaxation in our DFT code (280 atoms): 280 s on 16 vCPUs (AMD EPYC).", "HSE06 single point with a search for lower states in our DFT code, 3 runs (279 to 280 atoms): 30 to 37 s each on one H200.", "HSE06 relaxation in our DFT code, 3 runs (279 atoms): 13 to 18 s each on one H200.", "HSE06 single point with a search for lower states in our DFT code, 2 runs (279 to 281 atoms): 30 to 35 s each on one H100.", "HISS single point with a search for lower states in our DFT code, 3 runs (279 to 281 atoms): 44 to 49 s each on one H100.", "HISS single point with a search for lower states in our DFT code, 2 runs (279 to 280 atoms): 49 to 70 s each on one H200.", "TASK single point with a search for lower states in our DFT code, 4 runs (279 to 280 atoms): 91 to 141 s each on 16 vCPUs (AMD EPYC).", "r²SCAN relaxation in our DFT code, 4 runs (281 atoms): 9 to 12 s each on one H100.", "relaxations with a learned potential, and not DFT, 2 runs (281 atoms): 6 to 13 s each on one shared H100.", "r²SCAN single point with a search for lower states in our DFT code (281 atoms): 11 s on one H100.", "HSE06 relaxation in our DFT code (281 atoms): 15 s on one H100.", "r²SCAN displacements of hydrogen in our DFT code (281 atoms): 366 s on 16 vCPUs (Intel Xeon 6975P-C)."]}